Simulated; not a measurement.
{"fragment": "NH2NH", "formula": "H3N2", "covered_by": "(CH3)3CN*, 5 in the cell, or 3.0 a nm²", "face": "Mo(321)", "about": "Part of a network of reactions for the thermal atomic layer deposition of Mo on itself. The slab was cut from the crystal at rev-vdW-DF2's lattice (a = 3.149 Å), and is 8.2 Å thick, with its lowest 45% of atoms held. It has narrow (110) terraces, between close-packed steps. In rev-vdW-DF2's tests of this slab with Cl, CO and an adatom, a finer k-mesh than the energies' moved an energy of adsorption by up to 0.02 eV (0.9%), a wider cell (where the site was the same) by 0.010 eV (0.5%), and more held layers by 0.007 eV (0.4%), where the percentages are of those energies' mean size.", "method": "Plane-wave PAW DFT in our DFT code. rev-vdW-DF2 made the structures and vibrations, from starts that learned potentials proposed, and r²SCAN+rVV10, optB88-vdW and RPBE are single points on those structures. optB88-vdW is close kin to rev-vdW-DF2, so their agreement shows little. RPBE has no dispersion, so it binds large fragments too weakly, to the slab and to each other. A star marks what is adsorbed. Energies are electronic, with no zero-point energy unless they say so. PET-MAD ran with D3 dispersion. The slab is Mo99, with its lowest 45 atoms held, in a cell of 1.67 nm² by 27.5 Å, with a dipole correction. Its k-mesh is 2×2 shifted for structures and 2×2 shifted for energies, which are extrapolated from a Gaussian smearing of 0.2 eV. Each energy had a search for lower electronic states. rev-vdW-DF2's also tested for a magnet, and the other methods have spin only where it found one. In a bond or a structure the slab's atoms are marked (s) and the layer's (l), and z is from the slab's highest atom under the layer alone. Atoms count as bonded within 1.22 times the sum of their covalent radii plus 0.1 Å, and hollows of different stacking aren't told apart. Wavenumbers are with the slab held still, so by the reduced mass the stretch of a bond to one of its atoms is too low, by up to about half where that atom is much the lighter. The layer is held still too, so the stretch of a heavy atom's bond to one of its light atoms can be several times too low. The layer's copies are spectators, and whatever the equation names is added to them. Every structure has that same count, which stay whole on the slab but are arranged anew, and its energy is taken against the layer alone, as its own search arranged it, which needn't be the lowest way. What is added can squeeze the spectators into the rest of a small cell, which can cost more than on a wide face at this coverage. Only a metal atom that is added, bare or in a complex, may bond to spectators, and not if one of its ligands is their like. Any other bond to one counts as another species, and so as another step. Whether such a layer would form, or last at a process's temperature, isn't tested here.", "the_layer_alone_in_rev-vdW-DF2": {"copies_by_their_bonds": {"N to 3 Mo": 4, "N to 2 Mo": 1}}, "known_errors": ["Against 9 binding energies of H, O and small molecules on Ru, Rh and Ir, derived from measurements, the mean absolute error was 0.33 eV (29% of the mean size) in rev-vdW-DF2, 0.49 (43%) in r²SCAN+rVV10, 0.33 (29%) in optB88-vdW and 0.29 (25%) in RPBE. In rev-vdW-DF2, all of them were too strong. RPBE's error is mostly that of NH₃ and two alkanes, which it binds too weakly or not at all. In rev-vdW-DF2, 7 differences between them of over 0.2 eV (0.61 on average) were 25% off, and 100% had the right sign. So rev-vdW-DF2 missed our pass mark (0.2 eV and 25%, with differences under 50% off and 85% right in sign). Trends between faces are barely tested. No measured case had a halogen, a precursor or a large ligand, or was on Mo or a compound.", "That check is of clean faces. Among spectators only two values were checked, water's binding among O on Ru and CO's barrier to burning among O on Rh (with 0.44 of a layer, against the measured 0.5), and the mean absolute error was 0.18 eV (20% of the mean size) in rev-vdW-DF2, 0.33 (37%) in r²SCAN+rVV10, 0.18 (21%) in optB88-vdW and 0.27 (30%) in RPBE. These are too few for a pass.", "A lower arrangement may exist. A fragment that is no step's reactant has seldom had such a start.", "Of 161 random states and tops on covered faces, a search twice as long from another seed found one lower by over 0.1 eV for 29 (18%), by 1.12 eV at most, and only a higher one for 25. It found one for 1 of the 2 that had none.", "In 14 random cases with no spin in the narrower cells, VASP's r²SCAN+rVV10 gave the saddles' heights over their two ends within 0.008 eV of this program's on average (1.0% of their mean size), and 0.04 eV at worst."], "search": "The learned potential PET-MAD relaxed 65 starts, and then 32 changes to the lowest. Another learned potential relaxed the lowest again. DFT relaxed 4 of the proposed structures.", "reaction": "2 NH3(g) → NH2NH* + 1.5 H2(g)", "its_energy_eV": {"covered": {"rev-vdW-DF2": -0.01, "r²SCAN+rVV10": 0.05, "optB88-vdW": -0.04, "RPBE": 1.29, "range": "1.33 eV, 383% of their mean size (0.09 eV without RPBE)", "signs": "differ"}, "clean": {"rev-vdW-DF2": -0.35, "r²SCAN+rVV10": -0.35, "optB88-vdW": -0.36, "RPBE": 0.53}}, "rise_from_the_clean_face_eV": {"rev-vdW-DF2": 0.33, "r²SCAN+rVV10": 0.4, "optB88-vdW": 0.32, "RPBE": 0.76, "range": "0.44 eV, 97% of their mean size (0.08 eV without RPBE)", "signs": "agree"}, "in_rev-vdW-DF2": {"bonded": "N to 2 Mo; N to 1 Mo", "bonded_on_the_clean_face": "N to 2 Mo; N to 1 Mo", "bonds_to_the_slab_Å": {"N1–Mo(s)": [2.12, 2.23], "N3–Mo(s)": [2.26]}, "own_bonds_Å": {"N1–H2": 1.03, "N1–N3": 1.45, "N3–H4": 1.04, "N3–H5": 1.03}, "bader_charge_e": -0.52, "bader_charges_e": {"N1": -0.83, "H2": 0.33, "N3": -0.75, "H4": 0.36, "H5": 0.37}, "work_function_eV": {"the_layer_alone": 3.49, "with_it": 3.3}, "wavenumbers_cm-1": "210 227 356 399 470 590 690 897 1059 1213 1283 1524 3170 3229 3332", "to_the_nearest_spectators_Å": ["H5–H(l) 1.87", "N3–H(l) 2.49", "H2–H(l) 2.53"], "structure_Å": "N1 0.00 0.00 0.45; H2 -0.27 -0.69 1.17; N3 0.88 1.01 1.01; H4 1.78 0.57 1.27; H5 0.45 1.45 1.83; Mo(s) 0.74 -0.70 -1.53; Mo(s) -1.45 0.88 -0.83; Mo(s) 1.10 2.27 -0.85; H(l) -0.44 2.00 3.38; H(l) 2.50 2.51 2.16; H(l) -2.04 -2.45 1.56"}, "notes": ["Some of the clean face's values are from a cell of another width."], "run_times": ["a search for a fragment's layers with the learned potential PET-MAD (225 atoms): 6,111 s on 16 vCPUs (AMD EPYC).", "anneals by molecular dynamics, and relaxations with a learned potential, and not DFT (169 atoms): 160 s on one shared H100.", "relaxations with a learned potential, and not DFT, 2 runs (169 to 174 atoms): 2 to 3 s each on one shared H100.", "rev-vdW-DF2 relaxation of a slab in our DFT code, 9 runs (169 to 174 atoms): 235 to 740 s each on 16 vCPUs (AMD EPYC, Intel Xeon).", "rev-vdW-DF2 single point on a slab in our DFT code, with a search for lower electronic states, 5 runs (169 to 174 atoms): 71 to 1,796 s each on 16 vCPUs (AMD EPYC, Intel Xeon).", "a search for a fragment's poses with the learned potential PET-MAD (104 atoms): 168 s on 16 vCPUs (AMD EPYC).", "a search for a fragment's poses among spectators with the learned potential PET-MAD (174 atoms): 1,060 s on 16 vCPUs (Intel Xeon).", "r²SCAN+rVV10 single point on a slab in our DFT code, with a search for lower electronic states, 3 runs (169 to 174 atoms): 373 to 734 s each on 16 vCPUs (AMD EPYC, Intel Xeon).", "optB88-vdW single point on a slab in our DFT code, with a search for lower electronic states, 3 runs (169 to 174 atoms): 103 to 134 s each on 16 vCPUs (AMD EPYC, Intel Xeon).", "RPBE single point on a slab in our DFT code, with a search for lower electronic states, 3 runs (169 to 174 atoms): 72 to 87 s each on 16 vCPUs (AMD EPYC, Intel Xeon).", "rev-vdW-DF2 force constants of an adsorbate by finite differences in our DFT code (174 atoms): 2,212 s on 16 vCPUs (Intel Xeon)."]}